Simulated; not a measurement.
{"formula": "Rb2GdYTe4", "space_group": "P-3m1", "property": "Bader charges", "method": {"name": "r²SCAN+rVV10, with Bader's analysis of the density", "program": "our DFT code", "known_error": "In our tests on over 100 crystals, our DFT code's and VASP's mean charges of an element differed by 0.01 e in the median, and by about 0.3 e at most, in perchlorates, where our DFT code's match a calculation with all the electrons."}, "notes": ["Sites are numbered by element in the order of the structure's list, and are given only where an element's atoms differ by 0.05 e or more.", "A Bader charge is not an oxidation state: in a salt it's usually smaller, and in an alloy it also counts how the atoms share the space.", "Our own script averages the atoms' charges, and gives any maximum of the density on a bond between two like atoms of a non-metal or metalloid to those atoms.", "The values leave out spin–orbit coupling.", "The remaining notes are on the crystal's structure and ground state.", "The gap in r²SCAN+rVV10 is typically 20 to 30% too narrow, by our tests.", "With spin–orbit coupling a gap in r²SCAN+rVV10 is usually too narrow, so it needn't be nearer the real one than the gap without.", "r²SCAN+rVV10 can choose the wrong magnetic order, or give one to a crystal that really has none."], "values": {"mean_charges_e": {"Rb": 0.78, "Gd": 1.78, "Y": 1.89, "Te": -1.31}, "charges_of_unlike_sites_e": {"Te1": -1.33, "Te2": -1.28}, "mean_basin_volumes_Å3": {"Rb": 29.5, "Gd": 19.0, "Y": 16.7, "Te": 49.9}}, "structure": {"cell": {"a": 4.499, "c": 16.927}, "sites": [["Rb", "2d", "1/3", "2/3", 0.2508], ["Gd", "1a", 0, 0, 0], ["Y", "1b", 0, 0, 0.5], ["Te", "2d", "1/3", "2/3", 0.6005], ["Te", "2d", "1/3", "2/3", 0.8979]], "relaxed_in": "r²SCAN+rVV10", "starting_structure": "a calculated one from the Open Quantum Materials Database"}, "ground_state": {"method": "r²SCAN+rVV10", "program": "our DFT code", "energy_above_hull_meV_per_atom": 3, "magnetic_order": "antiferromagnetic"}, "run_times": {"this_property": ["Our DFT code, r²SCAN+rVV10 single point with Bader charges (16 atoms, 150 k-points, spin-polarised): 41 s on 16 vCPUs (AMD EPYC)."]}}